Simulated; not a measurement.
{"formula": "Cs2KVF6", "space_group": "R-3m", "property": "phonon spectrum", "method": {"name": "harmonic phonons by finite displacements in r²SCAN+U", "program": "The DFT code for the forces and phonopy 4.13 for the interpolation, with our own scripts for the force constants and sums", "known_error": "In our tests of r²SCAN on magnetic insulators, mostly with a U, the highest optical frequency at Γ, without any longitudinal shift, was typically 1% from the measured one and at worst 35% (17 crystals), and the entropy, which lacks the spins' part, up to 22% too low (4)."}, "notes": ["The force constants are from frozen waves at 4 distinct wavevectors, on a superlattice that is at least 12 Å across.", "The LO–TO splitting is from Born charges and ε∞ found by perturbation theory with PBEsol+U, on the crystal as relaxed in PBEsol+U, with a U of 2.4 eV on V, so the longitudinal modes and the highest frequency are less sure than the rest.", "The optical frequencies at Γ are without the shift of the longitudinal modes.", "The sums over the modes are given whether or not the crystal survives to each temperature, and leave out anharmonicity, thermal expansion and the spins' part.", "An instability between the calculated wavevectors could be missed, as could a weak one to a uniform strain.", "The Debye temperature is that of a Debye spectrum with the same mean frequency, and can lie far from the usual one, which rests on the sound waves.", "The dispersion's lines are in the reciprocal axes of the conventional cell, and run from Γ up to the wave that doubles the primitive cell. A point with * is interpolated, which is least sure for the lowest branches, and can make a real mode imaginary. At ζ = 0 the longitudinal modes have their shift for that direction.", "Wavevectors q are in the reciprocal axes of the conventional cell.", "The remaining notes are on the crystal's structure and ground state.", "In our tests on five chlorides and bromides, the gap in r²SCAN with a U was up to 1.5 eV too narrow. We have tested no fluoride, whose gap may be several eV too narrow.", "r²SCAN+U can choose the wrong magnetic order, or give one to a crystal that really has none.", "With a U, an order of the d orbitals can distort a crystal far more than it really does."], "caution": "Some of these results are doubtful; see the notes after them.", "structure": {"cell": {"a": 6.385, "c": 15.72}, "sites": [["Cs", "6c", 0, 0, 0.2492], ["K", "3a", 0, 0, 0], ["V", "3b", 0, 0, 0.5], ["F", "18h", 0.144, 0.856, 0.5719]], "relaxed_in": "r²SCAN+U (U = 1 eV on V)", "starting_structure": "a measured one from the Crystallography Open Database"}, "values": {"has_imaginary_modes": false, "highest_frequency_cm-1": 549, "optical_frequencies_at_gamma_cm-1": [65, 65, 65, 70, 70, 74, 84, 85, 85, 155, 155, 164, 167, 167, 190, 227, 227, 227, 270, 278, 278, 326, 326, 479, 488, 488, 522], "highest_longitudinal_frequency_at_gamma_cm-1": 549, "frequencies_at_zone_boundary_cm-1": {"q = (0, 0, 3/2)": [52, 52, 54, 54, 62, 66, 79, 84, 84, 100, 100, 127, 157, 157, 164, 165, 165, 188, 223, 223, 250, 274, 274, 282, 329, 329, 486, 486, 520, 539], "q = (0, 1/2, 1)": [53, 53, 53, 62, 62, 73, 73, 76, 77, 90, 92, 107, 156, 161, 162, 167, 172, 195, 220, 221, 251, 275, 280, 298, 320, 387, 481, 489, 506, 518], "q = (1/2, 0, 1/2)": [53, 53, 54, 56, 64, 66, 76, 84, 87, 99, 101, 128, 156, 157, 158, 163, 167, 196, 223, 224, 251, 265, 274, 289, 329, 330, 477, 486, 520, 547]}, "dispersion_cm-1": {"(ζ, 0, 0)": {"ζ = 0": [0, 0, 0, 65, 65, 65, 70, 70, 74, 84, 85, 104, 155, 158, 164, 167, 190, 199, 227, 227, 227, 270, 278, 282, 326, 326, 479, 488, 522, 549], "ζ = 3/4*": [45, 48, 58, 59, 65, 66, 80, 83, 83, 85, 101, 120, 157, 158, 161, 163, 172, 192, 225, 233, 234, 273, 280, 286, 329, 339, 486, 489, 519, 530], "ζ = 3/2": [53, 53, 53, 62, 62, 73, 73, 76, 77, 90, 92, 107, 156, 161, 162, 167, 172, 195, 220, 221, 251, 275, 280, 298, 320, 387, 481, 489, 506, 518]}, "(ζ, ζ, 0)": {"ζ = 0": [0, 0, 0, 65, 65, 65, 70, 70, 74, 84, 85, 104, 155, 158, 164, 167, 190, 199, 227, 227, 227, 270, 278, 282, 326, 326, 479, 488, 522, 549], "ζ = 1/3*": [51, 55, 56, 56, 67, 68, 81, 84, 86, 94, 96, 109, 155, 161, 161, 165, 167, 196, 222, 231, 239, 269, 286, 290, 327, 356, 479, 497, 518, 520], "ζ = 1/2": [53, 53, 53, 62, 62, 73, 73, 76, 77, 90, 92, 107, 156, 161, 162, 167, 172, 195, 220, 221, 251, 275, 280, 298, 320, 387, 481, 489, 506, 518]}, "(0, 0, ζ)": {"ζ = 0": [0, 0, 0, 65, 65, 65, 70, 70, 74, 85, 85, 104, 155, 155, 167, 167, 190, 200, 227, 227, 227, 275, 278, 278, 326, 326, 488, 488, 522, 541], "ζ = 3/4*": [33, 33, 54, 62, 62, 63, 76, 77, 77, 92, 92, 107, 158, 158, 166, 166, 185, 189, 225, 225, 240, 276, 276, 279, 328, 328, 487, 487, 521, 540], "ζ = 3/2": [52, 52, 54, 54, 62, 66, 79, 84, 84, 100, 100, 127, 157, 157, 164, 165, 165, 188, 223, 223, 250, 274, 274, 282, 329, 329, 486, 486, 520, 539]}}, "density_of_states": {"bin_width_cm-1": 40, "percent_of_modes": [1, 23, 15, 7, 14, 8, 7, 5, 6, 1, 0, 1, 9, 3]}, "mean_frequency_cm-1": 204, "mean_frequency_by_element_cm-1": {"Cs": 61, "K": 159, "V": 324, "F": 239}, "debye_temperature_of_the_mean_frequency_K": 391, "widest_gap_cm-1": 90, "branch_groups": [{"branches": 12, "range_cm-1": [0, 130], "kinetic_energy_percent": {"Cs": 49, "F": 40}}, {"branches": 6, "range_cm-1": [155, 200], "kinetic_energy_percent": {"F": 57, "K": 41}}, {"branches": 3, "range_cm-1": [220, 251], "kinetic_energy_percent": {"F": 98}}, {"branches": 3, "range_cm-1": [265, 298], "kinetic_energy_percent": {"F": 73, "V": 23}}, {"branches": 2, "range_cm-1": [320, 387], "kinetic_energy_percent": {"F": 98}}, {"branches": 4, "range_cm-1": [477, 549], "kinetic_energy_percent": {"F": 66, "V": 34}}], "zero_point_energy_meV_per_atom": 37.9, "vibrational_free_energy_meV_per_atom": {"50 K": 37, "100 K": 32, "200 K": 13, "298 K": -17, "600 K": -150, "1000 K": -385}, "vibrational_entropy_J_per_K_mol_atoms": {"50 K": 5.0, "100 K": 12.7, "200 K": 24.9, "298 K": 33.4, "600 K": 49.8, "1000 K": 62.3}, "isochoric_heat_capacity_J_per_K_mol_atoms": {"50 K": 8.1, "100 K": 14.4, "200 K": 20.2, "298 K": 22.4, "600 K": 24.2, "1000 K": 24.7}, "isochoric_specific_heat_at_298_K_J_per_g_K": 0.477, "mean_on_site_force_constant_N_per_m": {"Cs": 33, "K": 62, "V": 406, "F": 85}, "rms_displacement_along_one_axis_at_298_K_Å": {"Cs": 0.135, "K": 0.11, "V": 0.093, "F": 0.15}, "rms_displacement_along_one_axis_at_0_K_Å": {"Cs": 0.047, "K": 0.055, "V": 0.042, "F": 0.074}, "rms_displacement_by_axis_at_298_K_Å": {"Cs": {"c": 0.136, "perpendicular to c": 0.134}, "K": {"c": 0.11, "perpendicular to c": 0.11}, "V": {"c": 0.094, "perpendicular to c": 0.093}, "F": {"c": 0.152, "perpendicular to c": 0.148}}}, "ground_state": {"method": "r²SCAN+U", "program": "dft", "energy_above_hull_meV_per_atom": 0, "magnetic_order": "ferromagnetic", "kind_of_order_is_decided_in_this_method": false}, "notes_on_the_results": {"notes": ["The zone's boundary is listed only where a wave doubles the cell. The softest mode there has 86% of its kinetic energy on Cs, and moves the atoms mostly perpendicular to c. Cs moves furthest.", "The forces are those of its calculated ferromagnetic order at 0 K.", "Its d or f orbitals are ordered, and how its modes split depends on which of their states the search found.", "The remaining notes are on the crystal's structure and ground state.", "The crystal's structure is within 0.1 Å of space group Fm-3m.", "The crystal's relaxation began in space group Fm-3m with 10 atoms in the primitive cell, and didn't keep that symmetry.", "The magnetic order is undecided, since the lowest states are too close to rank with confidence."]}, "run_times": {"this_property": ["r²SCAN+U single point (10 atoms, 128 k-points, spin-polarised): 18 s on 4 vCPUs (AMD EPYC).", "r²SCAN+U single point, 34 runs (spin-polarised): from 15 s (10 atoms, 128 k-points) to 66 s (20 atoms, 64 k-points) on 16 vCPUs (AMD EPYC), summing to 23 min.", "PBEsol+U single point, 4 runs (10 atoms, spin-polarised): from 6 s to 8 s (both of those: 4×4×4 k-mesh) on 4 vCPUs (AMD EPYC), summing to 27 s.", "PBEsol+U search for the lowest filling of the orbitals, 2 runs (10 atoms, 16 k-points, spin-polarised, light settings): 4 to 12 s each on 4 vCPUs (AMD EPYC).", "PBEsol+U relaxation (10 atoms, 4×4×4 k-mesh, spin-polarised, 7 steps): 17 s on 4 vCPUs (AMD EPYC).", "PBEsol+U relaxation (10 atoms, 6×6×6 k-mesh, spin-polarised, 2 steps): 8 s on 16 vCPUs (AMD EPYC).", "PBEsol+U single point with band energies, 2 runs (10 atoms, 6×6×6 k-mesh, spin-polarised): 21 s (bands at 20 k-points) and 26 s (bands at 60 k-points) on 4 vCPUs (AMD EPYC).", "PBEsol+U DFPT permittivity and Born charges with their ground state (10 atoms, 108 k-points, further k-points of its own for the field's response, spin-polarised): 31 s on 16 vCPUs (AMD EPYC).", "phonopy, phonon spectrum and thermal properties from given force constants (10 atoms): 3 s on 4 vCPUs (AMD EPYC).", "phonopy, phonon density of states from given force constants (10 atoms): 2 s on 4 vCPUs (AMD EPYC).", "phonopy, phonon dispersion from given force constants (10 atoms): 2 s on 4 vCPUs (AMD EPYC).", "Together these used 6.5 vCPU-hours."]}}